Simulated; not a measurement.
{"formula": "Ba2Zr6BCl17", "space_group": "I4/m", "property": "relaxed structure and formation energy", "method": {"name": "r²SCAN+rVV10", "program": "dft", "known_error": "On compounds with a large volume per atom in our tests, it missed measured formation enthalpies by 0.06 eV per atom and volumes by 1.7% on average. Its competing phases and elements may have used any of our builds. Put on one zero, their energies agreed within 0.13 meV per atom in nine of ten, but about one magnetic run in fifty ended in another state."}, "notes": ["A learned potential took the relaxation's first steps, and DFT finished it. No distortion of lower symmetry was looked for, except any that an order of spins or orbitals brings, so the crystal may be unstable against one.", "The hull is built from a list of measured and predicted phases of these elements, in the same method. Most of those were relaxed by a learned potential and then loosely by DFT, which in a few left the potential's cell as it was.", "In our tests the cohesive energies of 22 transition metals missed by 0.4 eV per atom on average, and a compound carries its elements' errors in proportion.", "A label such as Zr1 counts that element's sites, in the structure's order.", "Our list of phases has no other structure of this formula, so none was compared.", "The gap of a halide in r²SCAN+rVV10 is typically 25 to 35% too narrow, by our tests."], "structure": {"cell": {"a": 11.404, "c": 9.893}, "sites": [["Ba", "4d", 0, 0.5, 0.25], ["Zr", "4e", 0, 0, 0.2342], ["Zr", "8h", 0.0741, 0.187, 0], ["B", "2a", 0, 0, 0], ["Cl", "2b", 0, 0, 0.5], ["Cl", "8h", 0.1249, 0.7106, 0], ["Cl", "8h", 0.1444, 0.4093, 0], ["Cl", "16i", 0.0827, 0.2088, 0.2557]], "relaxed_in": "r²SCAN+rVV10", "before_relaxation": {"source": "a measured one from the Crystallography Open Database", "space_group": "I4/m", "cell": {"a": 11.473, "c": 9.881}, "sites": [["Ba", "4d", 0, 0.5, 0.25], ["Zr", "4e", 0, 0, 0.2344], ["Zr", "8h", 0.0718, 0.1866, 0], ["B", "2a", 0, 0, 0], ["Cl", "2b", 0, 0, 0.5], ["Cl", "8h", 0.127, 0.7138, 0], ["Cl", "8h", 0.1404, 0.4077, 0], ["Cl", "16i", 0.0792, 0.2084, 0.2556]]}}, "values": {"formation_energy_eV_per_atom": -2.319, "energy_above_hull_meV_per_atom": 0, "cohesive_energy_eV_per_atom": 4.97, "band_gap_eV": 1.26, "gap_is_direct": false, "least_direct_gap_eV": 1.3, "density_g_per_cm3": 3.71, "volume_Å3_per_atom": 24.74, "magnetic_order": "none", "dimensions_of_bonding": 3, "is_polar": false, "nearest_neighbours_Å": {"Zr–B": 2.29, "Zr–Cl": 2.54, "Ba–Cl": 3.15}, "neighbours": {"Ba": "12 Cl (4 at 3.15, 4 at 3.45 and 4 at 3.73 Å) [distorted BaCl₁₂ cuboctahedron]", "Zr1 and Zr2": "1 B at 2.29 to 2.32 Å, 5 Cl at 2.54 to 2.66 Å and 4 Zr at 3.24 to 3.26 Å [ZrBCl₅ octahedron, angles 80 to 96°]", "B": "6 Zr (4 at 2.29 and 2 at 2.32 Å)", "Cl1": "2 Zr at 2.63 Å (180° apart)", "Cl2": "2 Zr at 2.55 Å (79° apart) and 2 Ba at 3.73 Å", "Cl3": "1 Zr at 2.66 Å and 2 Ba at 3.15 Å", "Cl4": "2 Zr at 2.54 and 2.57 Å (79° apart) and 1 Ba at 3.45 Å"}, "lowest_mixture_of_other_formulas": [{"formula": "Zr6BCl14", "space_group": "Cmce", "share_of_atoms": 0.404, "formation_energy_eV_per_atom": -2.107, "structure_is_from": "the Materials Project"}, {"formula": "Zr6BCl12", "space_group": "R-3", "share_of_atoms": 0.365, "formation_energy_eV_per_atom": -2.04, "structure_is_by_analogy": true}, {"formula": "BaCl2", "space_group": "Pnma", "share_of_atoms": 0.231, "formation_energy_eV_per_atom": -3.03, "structure_is_from": "the Materials Project"}], "energy_above_that_mixture_meV_per_atom": -24}, "measured": ["Measured at an unlisted temperature: a = 11.473 Å and c = 9.881 Å (Zhang and Corbett, Journal of the Less Common Metals, 1989; COD 1511446). The relaxed volume is 1.1% smaller. In the measured cell, the relaxed fractional coordinates put every atom within 0.05 Å of its measured place.", "Measured: volume 25.01 Å³/atom (diffraction)."], "notes_on_the_results": {"notes": ["Through its 12 Cl, Ba shares faces with 2 Ba and 4 Zr, and corners with 8 Zr. Through its 5 Cl, Zr1 shares corners with 4 Ba and 5 Zr (Zr–Cl–Zr 79 to 180°). Through its 5 Cl, Zr2 shares faces with 2 Ba, and corners with 2 Ba and 4 Zr (Zr–Cl–Zr 79°). That count leaves out B.", "The formation energy is relative to bcc Ba, ω-Zr (lower in r²SCAN+rVV10 than its usual form), α-rhombohedral B and Cl₂ molecules.", "No moments survive from a start with parallel spins.", "The band gap is indirect, from a point near k = (0.25, 0.42, 0.44) to the zone-boundary point k = (1, 0, 0). The least direct gap lies at a point near k = (0.02, 0, 0.5). Here k is in the reciprocal axes of the conventional cell."]}, "run_times": {"relaxation_and_ground_state": ["r²SCAN+rVV10 single point, 2 runs (26 atoms): 10 s (3×3×3 k-mesh, spin-polarised) and 17 s (4×4×4 k-mesh) on 16 vCPUs (AMD EPYC).", "r²SCAN+rVV10 relaxation (26 atoms, 3×3×3 k-mesh, 6 steps): 15 s on 16 vCPUs (AMD EPYC).", "r²SCAN+rVV10 single point with band energies, 3 runs (26 atoms, 3×3×3 k-mesh): from 12 s (bands at 27 k-points) to 19 s (bands at 41 k-points) on 16 vCPUs (AMD EPYC), summing to 48 s.", "Together these used 24 vCPU-minutes."]}}